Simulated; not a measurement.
{"step": "Ni(CO)* → Ni* + CO*", "face": "NiSi(111)", "about": "Part of a network of reactions for the thermal atomic layer deposition of NiSi on itself. The slab was cut from the crystal at rev-vdW-DF2's lattice (a = 5.156, b = 3.364, c = 5.600 Å), and is 8.2 Å thick, with its lowest 57% of atoms held and Ni and Si outermost. In rev-vdW-DF2 it had the lowest surface energy, by only 1 to 3%, of 39 endings of 9 low-index faces that aren't polar, each in its smallest cell, at chemical potentials midway between those of the film's equilibria with its two neighbouring solids. In rev-vdW-DF2's tests of this slab with Cl, CO and an adatom, a finer k-mesh than the energies' moved an energy of adsorption by up to 0.01 eV (0.8%), a wider cell (where the site was the same) by 0.009 eV (0.7%), and more held layers by 0.03 eV (2.3%), where the percentages are of those energies' mean size.", "method": "Plane-wave PAW DFT in our DFT code. rev-vdW-DF2 made the structures and vibrations, from starts that learned potentials proposed, and r²SCAN+rVV10, optB88-vdW and RPBE are single points on those structures. optB88-vdW is close kin to rev-vdW-DF2, so their agreement shows little, and RPBE has no dispersion, so it binds large fragments too weakly. A star marks what is adsorbed. Each fragment is alone in its cell on a clean face, where a film that grows is crowded and rough. Energies are electronic, with no zero-point energy unless they say so. The slab is Ni42Si48, with its lowest 51 atoms held, in a cell of 1.16 nm² by 25 Å, with a dipole correction. Its k-mesh is 2×2 shifted for structures and 3×3 shifted for energies, which are extrapolated from a Gaussian smearing of 0.2 eV. Each energy had a search for lower electronic states. rev-vdW-DF2's also tested for a magnet, and the other methods have spin only where it found one. Wavenumbers are with the slab held still, so by the reduced mass the stretch of a bond to one of its atoms is too low, by up to about half where that atom is much the lighter. Reactants and products are each at their lowest found, and apart, from runs that aren't among those timed here. Atoms count as bonded within 1.22 times the sum of their covalent radii plus 0.1 Å, and hollows of different stacking aren't told apart.", "search": "The learned potential PET-MAD began 18 scans and 40 guesses with the bonds half made, and refined the lowest, which it also tried at 24 other places. Another learned potential climbed from 32 copies of the lowest tops. DFT tried 2 of the lowest paths, and a lower one may exist. Moves between sites and conformers are taken to be faster than the step. One calculator jumped between all these structures, which is the likely cause of any warning on its trajectory's energy.", "known_errors": ["Against 15 barriers of small molecules on Ru, Rh, Ir and NiAl, derived from measurements (three are those of functionals that match molecular beams, one of them RPBE), the mean absolute error was 0.41 eV (46% of the mean size) in rev-vdW-DF2, 0.50 (55%) in r²SCAN+rVV10, 0.35 (39%) in optB88-vdW and 0.16 (18%) in RPBE. On average rev-vdW-DF2 put the 7 from the gas 0.56 eV (77%) too low, the 5 splittings on the surface 0.29 eV (31%) too low and the 3 recombinations 0.28 eV (22%) too high. In rev-vdW-DF2, 29 differences between them of over 0.2 eV (0.87 on average) were 58% off, and 86% had the right sign. So rev-vdW-DF2 missed our pass mark (0.2 eV and 25%, with differences under 50% off and 85% right in sign). RPBE met it. Trends between faces are barely tested. No measured case had a halogen, a precursor or a large ligand, or was on Mo or a silicide.", "In all 26 whole reactions that were checked against tabulated enthalpies (of metal halides, carbonyls and RuO₄), all four methods put the way from the gaseous precursor to the film too far uphill, by a mean 1.6 to 1.9 eV a molecule (47% to 57% of the mean size). Their spread doesn't show this error, and how it's shared among the steps is unknown.", "A random 162 steps were searched again on PET-MAD alone, about three times as hard and from another seed. In rev-vdW-DF2 its top was over 0.1 eV lower (about 14% of a typical barrier) in 24, and that much higher in 11. Only 10 of the lower ones were converged saddles that lead to the products, and those were at most 0.5 eV lower.", "As a test of the program alone, VASP made r²SCAN+rVV10 single points on the same structures for 1099 steps of smaller fragments without spin. Its barriers differed from our DFT code's by a mean 0.004 eV (0.6% of their mean size), and by at most 0.03."], "outcome": "The top is a saddle that was converged on DFT's forces, with a negative curvature along its mode. DFT relaxations from its two sides gave the structures before and after it. Those could stop at 0.05 eV/Å, so either may be a shelf and no true minimum.", "reaction_energy_eV": {"rev-vdW-DF2": 0.84, "r²SCAN+rVV10": 0.97, "optB88-vdW": 0.83, "RPBE": 0.84, "range": "0.14 eV, 16% of their mean size (0.14 eV without RPBE)", "signs": "agree"}, "in_rev-vdW-DF2": {"apart": {"Ni(CO)*": "Ni to 3 Ni and 3 Si", "Ni*": "Ni to 3 Ni and 3 Si", "CO*": "C to 2 Si"}, "along_the_path": {"before": {"eV_against_the_top_on_the_structures_mesh": -1.33, "parting_Ni1–C2_Å": 1.76, "bonded": "Ni to 3 Ni and 3 Si"}, "top": {"eV_against_the_top_on_the_structures_mesh": 0.0, "parting_Ni1–C2_Å": 2.71, "bonded": "Ni to 2 Ni and 3 Si; C to 1 Si"}, "after": {"eV_against_the_top_on_the_structures_mesh": -0.28, "parting_Ni1–C2_Å": 3.87, "bonded": "Ni to 3 Ni and 3 Si; C to 2 Si"}}, "at_the_top": {"bonds_to_the_slab_Å": {"Ni1–Si(s)": [2.23, 2.25, 2.25], "Ni1–Ni(s)": [2.45, 2.66], "C2–Si(s)": [1.91]}, "own_bonds_Å": {"C2–O3": 1.16}, "bader_charge_e": -0.86, "bader_charges_e": {"Ni1": -0.28, "C2": 0.48, "O3": -1.06}, "work_function_eV": {"clean": 4.92, "with_it": 5.02}, "d_band_centre_of_the_bonded_atoms_when_clean_eV": -2.1, "largest_move_of_a_slab_atom_Å": 0.2, "wavenumbers_cm-1": "92i 65 125 191 214 218 271 332 1879", "structure_Å": "Ni1 0.00 0.00 0.44; C2 1.26 2.18 1.44; O3 0.95 2.31 2.56; Ni(s) 1.25 0.85 -1.50; Si(s) -0.82 1.77 -0.64; Si(s) -1.18 -1.82 -0.16; Ni(s) -2.57 0.10 -0.23; Si(s) 2.09 -0.78 0.11; Si(s) 2.21 2.47 -0.18"}}, "run_times": ["a search for a fragment's poses with the learned potential PET-MAD (93 atoms): 653 s on 16 vCPUs (AMD EPYC).", "a search for a step's saddles with the learned potential PET-MAD (93 atoms): 2,488 s on 16 vCPUs (AMD EPYC).", "rev-vdW-DF2 search for a saddle and its ends in our DFT code, with the learned potential PET-MAD choosing the steps (93 atoms): 3,201 s on 16 vCPUs (AMD EPYC).", "rev-vdW-DF2 relaxation of a slab in our DFT code (90 atoms): 40 s on 16 vCPUs (AMD EPYC).", "rev-vdW-DF2 single point on a slab in our DFT code, with a search for lower electronic states, 3 runs (90 to 93 atoms): 27 to 372 s each on 16 vCPUs (AMD EPYC).", "r²SCAN+rVV10 single point on a slab in our DFT code, with a search for lower electronic states, 2 runs (90 to 93 atoms): 126 to 144 s each on 16 vCPUs (AMD EPYC).", "optB88-vdW single point on a slab in our DFT code, with a search for lower electronic states, 2 runs (90 to 93 atoms): 44 to 78 s each on 16 vCPUs (AMD EPYC).", "RPBE single point on a slab in our DFT code, with a search for lower electronic states, 2 runs (90 to 93 atoms): 29 to 68 s each on 16 vCPUs (AMD EPYC).", "searches for saddles and their ends with a learned potential, and not DFT (93 atoms): 53 s on one shared H100.", "rev-vdW-DF2 force constants of an adsorbate by finite differences in our DFT code (93 atoms): 350 s on 16 vCPUs (AMD EPYC)."]}